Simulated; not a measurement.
{"formula": "Zr2Au", "space_group": "I4/mmm", "property": "orbital make-up of the electronic states", "method": {"name": "r²SCAN, with Löwdin's projections of the states", "program": "our DFT code", "known_error": "In our tests on 61 crystals, our DFT code and VASP agreed within 0.05 eV on a centre and 1 point on a share nine times in ten, but another choice of orbitals often changes a share by 10 to 60% of itself, and typically moves a centre by 0.1 eV, or by 0.3 for an early metal's d and 0.7 for a metal's p."}, "notes": ["Our DFT code projects the states on free atoms' orbitals, made orthogonal by Löwdin's method, and our own script averages over energy, so counts and shares are approximate.", "A shell's centre is the mean energy of the middle 80% of its filled states, over all its element's atoms, and its marks are the means around their 10% and 90% points. Its count includes its share of the bonds, so a formally empty shell has one too.", "Energies are from the Fermi level, and states are counted down to −12 eV, or −17 for Zr 4d. A shell may have gaps between its marks, so its centre is a mean and needn't be a level. Weight in a distant band can pull a mark far out, and the centre too.", "Densities of states are of both spins, and are converged to about 5%, except beside narrow peaks and in dips. Those at the Fermi level are averaged over about 0.1 eV, so beside a steep edge they take in its tail.", "The rest of the states lies in shells that aren't named, such as most elements' outer s, or in no orbital, as between the atoms. Most metals' empty p shells aren't projected on, so their neighbours' counts and shares take in part of that weight.", "These states are calculated without spin–orbit coupling, which would split Au 5d."], "caution": "The crystal's structure or ground state is in some doubt; see the notes after the results.", "values": {"filled_shells": {"Zr 4d": {"electrons_per_atom": 3.1, "centre_eV": -1.77, "lower_mark_eV": -5.1, "upper_mark_eV": -0.6}, "Au 5d": {"electrons_per_atom": 9.5, "centre_eV": -5.33, "lower_mark_eV": -6.0, "upper_mark_eV": -4.0}}, "states_at_the_fermi_level_per_eV_per_atom": 0.42, "mean_states_per_eV_per_atom_in_ranges_from_the_fermi_level": {"−1.5 to 0 eV": 0.98, "−0.3 to 0 eV": 0.37, "0 to 0.3 eV": 0.58, "0 to 1.5 eV": 1.11}, "shares_at_the_fermi_level_percent": {"Zr 4d": 58, "Au 5d": 4, "the rest": 38}, "states_at_the_fermi_level_per_eV_per_atom_of_its_element": {"Zr 4d": 0.36, "Au 5d": 0.046}}, "structure": {"cell": {"a": 3.297, "c": 11.667}, "sites": [["Zr", "4e", 0, 0, 0.3402], ["Au", "2a", 0, 0, 0]], "relaxed_in": "r²SCAN", "starting_structure": "a measured one from the Crystallography Open Database"}, "ground_state": {"method": "r²SCAN", "program": "our DFT code", "energy_above_hull_meV_per_atom": 0, "magnetic_order": "none"}, "notes_on_the_results": {"notes": ["Within 1.5 eV of the Fermi level the density of states, per eV and atom and averaged over about 0.1 eV, is highest (1.69) at +1.45 eV. Within 1.5 eV of the Fermi level it is lowest (0.36) at −0.25 eV.", "The remaining notes are on the crystal's structure and ground state.", "Learned potentials relaxed some other structures of this formula and put them higher, and DFT didn't calculate them, so one may still be lower."]}, "run_times": {"this_property": ["Our DFT code, r²SCAN single point with density of states (3 atoms, 11×11×11 k-mesh, 21×21×21 k-mesh for the density of states): 31 s on 4 vCPUs (Intel Xeon)."]}}